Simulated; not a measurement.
{"material": "amorphous Sc₀.₉Sr₀.₁O₁.₄₅ on 4H-SiC", "family": "amorphous insulators on GaN and silicon carbide", "design": {"channel": "4H-SiC", "host": "Sc", "guest": "Sr", "share": 0.1, "nitrogen": 0}, "what": "one periodic stack of amorphous Sc₀.₉Sr₀.₁O₁.₄₅ and 4H-SiC(0001), with two interfaces", "formula": "Sc36Sr4C120H24O70Si120", "method": "Quenched from the melt with the learned potential PET-MAD, and partly relaxed in r²SCAN with the channel's inner planes held. The barriers use this stack's line-up, HSE06 edges for the channel, and dielectric-dependent PBE0 edges for the vibrating glass. The channel is two mirrored halves, whose backs are capped with hydrogen and face each other across a gap.", "check_against_measurements": {"summary": "Barriers for holes were compared with 18 photoemission values from three groups, mostly of simple oxides on GaN. A change of insulator within one group's values was 0.63 eV off, against 1.03 eV for predicting no change, but among the metal oxides alone it was hardly better than predicting no change. Barriers for electrons failed the same check (1.6 eV off, no better than no change), and oxynitrides, the interface's own dipole and the other properties are unchecked.", "properties": {"barrier for holes": {"bar": "missed, with an error in a change of 0.63 eV, where 0.5 was allowed and predicting no change gives 1.03", "least_change_taken_as_resolved": "0.65 eV"}}, "failed": {"barrier for electrons": "an error in a change of 1.63 eV, against a bar of 0.50 and 1.60 for predicting no change"}}, "known_limit": "Against 12 measured cases on GaN and SiC, ten of this method's conduction edges were within about 0.8 eV, as often high as low. MgO's was about 3 eV too low, and that of an oxide of Al and Ti 1.5 eV too high. So a change in the barrier for electrons between insulators was no better than predicting none.", "caveats": ["By our own rule, a cell is partly crystallised if its cations' strongest Bragg peak is over half a perfect crystal's. Glassy ones have 0.15 to 0.4 of it, and some lie between.", "The hybrid's gaps of these glasses can miss those of real films by about 2 eV either way. Silica's is 9.9 eV against a measured 8.9 (Afanas'ev and Stesmans, 2000), and MgO's barriers on GaN are 2.3 eV for holes and 0.1 for electrons, against a measured 1.2 and 2.8 (Supardan and colleagues, 2019)."], "quench_ps": 13.8, "partly_crystallised": false, "strongest_bragg_peak_of_the_cations": 0.388, "barriers_ev": {"electrons": 1.214, "holes": 1.561}, "r2scan_gap_at_one_k_point_ev": 2.038, "largest_force_left_ev_angstrom": 0.316, "structure_from_learned_potential": {"lattice_angstrom": [[9.228, 5.328, 0.0], [-9.228, 5.328, 0.0], [0.0, 0.0, 45.892]], "sites_fractional": [["Si", 0.9961, 0.5055, 0.5967], ["Si", 0.1644, 0.8398, 0.597], ["Si", 0.9959, 0.0053, 0.5971], ["Si", 0.163, 0.3388, 0.5979], ["Si", 0.3297, 0.6704, 0.5971], ["Si", 0.3327, 0.1755, 0.5977], ["Si", 0.4956, 0.5035, 0.5988], ["Si", 0.6643, 0.837, 0.5974], ["Si", 0.4981, 0.0041, 0.5963], ["Si", 0.6625, 0.3373, 0.5971], ["Si", 0.8309, 0.6736, 0.5976], ["Si", 0.829, 0.173, 0.5975], ["C", 0.1642, 0.6717, 0.5837], ["C", 0.3311, 0.0063, 0.5838], ["C", 0.1636, 0.1717, 0.5842], ["C", 0.3301, 0.5029, 0.5839], ["C", 0.4977, 0.8353, 0.5835], ["C", 0.4972, 0.3391, 0.5838], ["C", 0.6629, 0.6691, 0.5842], ["C", 0.83, 0.0049, 0.584], ["C", 0.6644, 0.1711, 0.583], ["C", 0.8307, 0.5058, 0.5837], ["C", 0.9974, 0.8391, 0.5834], ["C", 0.9976, 0.3384, 0.5837], ["Si", 0.1663, 0.6675, 0.5423], ["Si", 0.3329, 0.0014, 0.5425], ["Si", 0.1662, 0.1675, 0.5426], ["Si", 0.3328, 0.5002, 0.5426], ["Si", 0.4997, 0.8333, 0.5423], ["Si", 0.4994, 0.3344, 0.5426], ["Si", 0.6657, 0.6666, 0.5427], ["Si", 0.8326, 0.0007, 0.5425], ["Si", 0.6665, 0.1674, 0.5422], ["Si", 0.8329, 0.5011, 0.5424], ["Si", 0.9995, 0.8343, 0.5423], ["Si", 0.9997, 0.3342, 0.5424], ["C", 0.1667, 0.5, 0.5287], ["C", 0.3333, 0.8333, 0.5287], ["C", 0.1667, 1.0, 0.5287], ["C", 0.3333, 0.3333, 0.5287], ["C", 0.5, 0.6667, 0.5287], ["C", 0.5, 0.1667, 0.5287], ["C", 0.6667, 0.5, 0.5287], ["C", 0.8333, 0.8333, 0.5287], ["C", 0.6667, 1.0, 0.5287], ["C", 0.8333, 0.3333, 0.5287], ["C", 0.0, 0.6667, 0.5287], ["C", 0.0, 0.1667, 0.5287], ["Si", 0.1667, 0.5, 0.4874], ["Si", 0.3333, 0.8333, 0.4874], ["Si", 0.1667, 1.0, 0.4874], ["Si", 0.3333, 0.3333, 0.4874], ["Si", 0.5, 0.6667, 0.4874], ["Si", 0.5, 0.1667, 0.4874], ["Si", 0.6667, 0.5, 0.4874], ["Si", 0.8333, 0.8333, 0.4874], ["Si", 0.6667, 1.0, 0.4874], ["Si", 0.8333, 0.3333, 0.4874], ["Si", 0.0, 0.6667, 0.4874], ["Si", 0.0, 0.1667, 0.4874], ["C", 0.1667, 0.6667, 0.4737], ["C", 0.3333, 0.0, 0.4737], ["C", 0.1667, 0.1667, 0.4737], ["C", 0.3333, 0.5, 0.4737], ["C", 0.5, 0.8333, 0.4737], ["C", 0.5, 0.3333, 0.4737], ["C", 0.6667, 0.6667, 0.4737], ["C", 0.8333, 0.0, 0.4737], ["C", 0.6667, 0.1667, 0.4737], ["C", 0.8333, 0.5, 0.4737], ["C", 0.0, 0.8333, 0.4737], ["C", 0.0, 0.3333, 0.4737], ["Si", 0.1667, 0.6667, 0.4325], ["Si", 0.3333, 0.0, 0.4325], ["Si", 0.1667, 0.1667, 0.4325], ["Si", 0.3333, 0.5, 0.4325], ["Si", 0.5, 0.8333, 0.4325], ["Si", 0.5, 0.3333, 0.4325], ["Si", 0.6667, 0.6667, 0.4325], ["Si", 0.8333, 0.0, 0.4325], ["Si", 0.6667, 0.1667, 0.4325], ["Si", 0.8333, 0.5, 0.4325], ["Si", 0.0, 0.8333, 0.4325], ["Si", 0.0, 0.3333, 0.4325], ["C", 1.0, 0.5, 0.419], ["C", 0.1667, 0.8333, 0.419], ["C", 0.0, 0.0, 0.419], ["C", 0.1667, 0.3333, 0.419], ["C", 0.3333, 0.6667, 0.419], ["C", 0.3333, 0.1667, 0.419], ["C", 0.5, 0.5, 0.419], ["C", 0.6667, 0.8333, 0.419], ["C", 0.5, 1.0, 0.419], ["C", 0.6667, 0.3333, 0.419], ["C", 0.8333, 0.6667, 0.419], ["C", 0.8333, 0.1667, 0.419], ["Si", 1.0, 0.5, 0.3777], ["Si", 0.1667, 0.8333, 0.3777], ["Si", 0.0, 0.0, 0.3777], ["Si", 0.1667, 0.3333, 0.3777], ["Si", 0.3333, 0.6667, 0.3777], ["Si", 0.3333, 0.1667, 0.3777], ["Si", 0.5, 0.5, 0.3777], ["Si", 0.6667, 0.8333, 0.3777], ["Si", 0.5, 1.0, 0.3777], ["Si", 0.6667, 0.3333, 0.3777], ["Si", 0.8333, 0.6667, 0.3777], ["Si", 0.8333, 0.1667, 0.3777], ["C", 0.1667, 0.6667, 0.3639], ["C", 0.3333, 0.0, 0.3639], ["C", 0.1667, 0.1667, 0.3639], ["C", 0.3333, 0.5, 0.3639], ["C", 0.5, 0.8333, 0.3639], ["C", 0.5, 0.3333, 0.3639], ["C", 0.6667, 0.6667, 0.3639], ["C", 0.8333, 0.0, 0.3639], ["C", 0.6667, 0.1667, 0.3639], ["C", 0.8333, 0.5, 0.3639], ["C", 0.0, 0.8333, 0.3639], ["C", 0.0, 0.3333, 0.3639], ["H", 0.1667, 0.6667, 0.3406], ["H", 0.3333, 0.0, 0.3406], ["H", 0.1667, 0.1667, 0.3406], ["H", 0.3333, 0.5, 0.3406], ["H", 0.5, 0.8333, 0.3406], ["H", 0.5, 0.3333, 0.3406], ["H", 0.6667, 0.6667, 0.3406], ["H", 0.8333, 0.0, 0.3406], ["H", 0.6667, 0.1667, 0.3406], ["H", 0.8333, 0.5, 0.3406], ["H", 0.0, 0.8333, 0.3406], ["H", 0.0, 0.3333, 0.3406], ["Si", 0.0032, 0.5024, 0.0001], ["Si", 0.1724, 0.8349, 0.0006], ["Si", 0.0043, 0.0016, 0.0075], ["Si", 0.168, 0.3351, 0.9983], ["Si", 0.3355, 0.666, 0.0001], ["Si", 0.3407, 0.1696, 0.9964], ["Si", 0.5043, 0.5, 0.9994], ["Si", 0.668, 0.8316, 0.9995], ["Si", 0.5029, 0.0021, 0.9995], ["Si", 0.6755, 0.3344, 0.9977], ["Si", 0.834, 0.6678, 0.9991], ["Si", 0.8368, 0.1697, 0.9998], ["C", 0.1702, 0.6675, 0.014], ["C", 0.337, 0.003, 0.013], ["C", 0.1719, 0.1692, 0.0124], ["C", 0.3356, 0.4993, 0.013], ["C", 0.5027, 0.8342, 0.0133], ["C", 0.5057, 0.3337, 0.0123], ["C", 0.6691, 0.668, 0.0136], ["C", 0.8351, 0.0002, 0.0131], ["C", 0.6696, 0.1668, 0.0134], ["C", 0.8365, 0.5026, 0.0133], ["C", 0.0031, 0.8335, 0.0138], ["C", 0.0026, 0.3347, 0.0134], ["Si", 0.1675, 0.6666, 0.055], ["Si", 0.3348, 0.0012, 0.0544], ["Si", 0.1687, 0.168, 0.055], ["Si", 0.3335, 0.5, 0.0545], ["Si", 0.5001, 0.8332, 0.0547], ["Si", 0.5015, 0.3331, 0.0539], ["Si", 0.6665, 0.6662, 0.0547], ["Si", 0.8327, 0.9999, 0.0555], ["Si", 0.6669, 0.1672, 0.0545], ["Si", 0.833, 0.4999, 0.0545], ["Si", 0.0004, 0.8326, 0.0556], ["Si", 0.0004, 0.3341, 0.0546], ["C", 0.1667, 0.5, 0.0685], ["C", 0.3333, 0.8333, 0.0685], ["C", 0.1667, 1.0, 0.0685], ["C", 0.3333, 0.3333, 0.0685], ["C", 0.5, 0.6667, 0.0685], ["C", 0.5, 0.1667, 0.0685], ["C", 0.6667, 0.5, 0.0685], ["C", 0.8333, 0.8333, 0.0685], ["C", 0.6667, 1.0, 0.0685], ["C", 0.8333, 0.3333, 0.0685], ["C", 0.0, 0.6667, 0.0685], ["C", 0.0, 0.1667, 0.0685], ["Si", 0.1667, 0.5, 0.1097], ["Si", 0.3333, 0.8333, 0.1097], ["Si", 0.1667, 1.0, 0.1097], ["Si", 0.3333, 0.3333, 0.1097], ["Si", 0.5, 0.6667, 0.1097], ["Si", 0.5, 0.1667, 0.1097], ["Si", 0.6667, 0.5, 0.1097], ["Si", 0.8333, 0.8333, 0.1097], ["Si", 0.6667, 1.0, 0.1097], ["Si", 0.8333, 0.3333, 0.1097], ["Si", 0.0, 0.6667, 0.1097], ["Si", 0.0, 0.1667, 0.1097], ["C", 0.1667, 0.6667, 0.1235], ["C", 0.3333, 0.0, 0.1235], ["C", 0.1667, 0.1667, 0.1235], ["C", 0.3333, 0.5, 0.1235], ["C", 0.5, 0.8333, 0.1235], ["C", 0.5, 0.3333, 0.1235], ["C", 0.6667, 0.6667, 0.1235], ["C", 0.8333, 0.0, 0.1235], ["C", 0.6667, 0.1667, 0.1235], ["C", 0.8333, 0.5, 0.1235], ["C", 0.0, 0.8333, 0.1235], ["C", 0.0, 0.3333, 0.1235], ["Si", 0.1667, 0.6667, 0.1646], ["Si", 0.3333, 0.0, 0.1646], ["Si", 0.1667, 0.1667, 0.1646], ["Si", 0.3333, 0.5, 0.1646], ["Si", 0.5, 0.8333, 0.1646], ["Si", 0.5, 0.3333, 0.1646], ["Si", 0.6667, 0.6667, 0.1646], ["Si", 0.8333, 0.0, 0.1646], ["Si", 0.6667, 0.1667, 0.1646], ["Si", 0.8333, 0.5, 0.1646], ["Si", 0.0, 0.8333, 0.1646], ["Si", 0.0, 0.3333, 0.1646], ["C", 1.0, 0.5, 0.1782], ["C", 0.1667, 0.8333, 0.1782], ["C", 0.0, 0.0, 0.1782], ["C", 0.1667, 0.3333, 0.1782], ["C", 0.3333, 0.6667, 0.1782], ["C", 0.3333, 0.1667, 0.1782], ["C", 0.5, 0.5, 0.1782], ["C", 0.6667, 0.8333, 0.1782], ["C", 0.5, 1.0, 0.1782], ["C", 0.6667, 0.3333, 0.1782], ["C", 0.8333, 0.6667, 0.1782], ["C", 0.8333, 0.1667, 0.1782], ["Si", 1.0, 0.5, 0.2195], ["Si", 0.1667, 0.8333, 0.2195], ["Si", 0.0, 0.0, 0.2195], ["Si", 0.1667, 0.3333, 0.2195], ["Si", 0.3333, 0.6667, 0.2195], ["Si", 0.3333, 0.1667, 0.2195], ["Si", 0.5, 0.5, 0.2195], ["Si", 0.6667, 0.8333, 0.2195], ["Si", 0.5, 1.0, 0.2195], ["Si", 0.6667, 0.3333, 0.2195], ["Si", 0.8333, 0.6667, 0.2195], ["Si", 0.8333, 0.1667, 0.2195], ["C", 0.1667, 0.6667, 0.2332], ["C", 0.3333, 0.0, 0.2332], ["C", 0.1667, 0.1667, 0.2332], ["C", 0.3333, 0.5, 0.2332], ["C", 0.5, 0.8333, 0.2332], ["C", 0.5, 0.3333, 0.2332], ["C", 0.6667, 0.6667, 0.2332], ["C", 0.8333, 0.0, 0.2332], ["C", 0.6667, 0.1667, 0.2332], ["C", 0.8333, 0.5, 0.2332], ["C", 0.0, 0.8333, 0.2332], ["C", 0.0, 0.3333, 0.2332], ["H", 0.1667, 0.6667, 0.2565], ["H", 0.3333, 0.0, 0.2565], ["H", 0.1667, 0.1667, 0.2565], ["H", 0.3333, 0.5, 0.2565], ["H", 0.5, 0.8333, 0.2565], ["H", 0.5, 0.3333, 0.2565], ["H", 0.6667, 0.6667, 0.2565], ["H", 0.8333, 0.0, 0.2565], ["H", 0.6667, 0.1667, 0.2565], ["H", 0.8333, 0.5, 0.2565], ["H", 0.0, 0.8333, 0.2565], ["H", 0.0, 0.3333, 0.2565], ["Sc", 0.4224, 0.5566, 0.8646], ["O", 0.8403, 0.6932, 0.6334], ["O", 0.1792, 0.0305, 0.7422], ["O", 0.1553, 0.8433, 0.6327], ["O", 0.3352, 0.9051, 0.7932], ["Sc", 0.5886, 0.5587, 0.7219], ["Sc", 0.7438, 0.9133, 0.8364], ["O", 0.0046, 0.5069, 0.9643], ["O", 0.9978, 0.7069, 0.7368], ["O", 0.8442, 0.021, 0.6903], ["O", 0.7806, 0.3443, 0.738], ["O", 0.4973, 0.6711, 0.7365], ["Sc", 0.8058, 0.1857, 0.722], ["O", 0.5011, 0.8304, 0.9183], ["O", 0.2471, 0.1093, 0.8245], ["Sr", 0.1225, 0.9731, 0.8683], ["Sc", 0.9871, 0.6736, 0.6597], ["O", 0.9771, 0.197, 0.7429], ["O", 0.4703, 0.3743, 0.7019], ["O", 0.0531, 0.8159, 0.7922], ["O", 0.1613, 0.7521, 0.911], ["O", 0.4823, 0.5056, 0.6348], ["Sr", 0.5313, 0.3386, 0.9296], ["Sr", 0.4739, 0.1808, 0.7271], ["O", 0.608, 0.7041, 0.8496], ["Sc", 0.1549, 0.5121, 0.6607], ["O", 0.7801, 0.8062, 0.8024], ["O", 0.1527, 0.1726, 0.6825], ["O", 0.7784, 0.1503, 0.9085], ["O", 0.324, 0.6635, 0.633], ["O", 0.1414, 0.6601, 0.6876], ["Sc", 0.0843, 0.5781, 0.8811], ["Sc", 0.7243, 0.3955, 0.7784], ["Sc", 0.4868, 0.9943, 0.6721], ["O", 0.6415, 0.0208, 0.7452], ["Sc", 0.5603, 0.0331, 0.7876], ["O", 0.8423, 0.5132, 0.6841], ["Sc", 0.9616, 0.5192, 0.72], ["O", 0.0591, 0.3879, 0.9051], ["O", 0.835, 0.1863, 0.6331], ["Sc", 0.668, 0.0025, 0.9387], ["O", 0.8875, 0.5061, 0.9111], ["Sc", 0.6564, 0.8641, 0.7217], ["O", 0.1369, 0.1794, 0.8959], ["O", 0.4804, 0.2025, 0.7824], ["Sc", 0.3167, 0.6632, 0.7186], ["O", 0.8459, 0.6831, 0.9641], ["O", 0.5543, 0.9119, 0.8209], ["Sc", 0.7861, 0.3298, 0.6616], ["Sc", 0.8259, 0.8417, 0.6629], ["Sc", 0.3164, 0.7751, 0.8309], ["O", 0.5014, 0.9965, 0.9633], ["Sc", 0.7521, 0.2699, 0.8432], ["O", 0.011, 0.856, 0.682], ["Sc", 0.3485, 0.3493, 0.6672], ["O", 0.4273, 0.4417, 0.8296], ["O", 0.1401, 0.5388, 0.7429], ["O", 0.6962, 0.3328, 0.9625], ["O", 0.3272, 0.1889, 0.6336], ["Sc", 0.9667, 0.618, 0.8224], ["O", 0.9358, 0.5311, 0.7822], ["Sc", 0.1788, 0.0185, 0.6576], ["Sc", 0.0195, 0.0628, 0.7232], ["Sc", 0.9355, 0.1464, 0.8823], ["O", 0.8331, 0.1635, 0.9644], ["Sc", 0.9891, 0.6615, 0.9402], ["O", 0.6679, 0.8313, 0.6335], ["Sr", 0.0256, 0.3582, 0.7866], ["O", 0.1701, 0.8248, 0.9653], ["O", 0.512, 0.5113, 0.964], ["O", 0.6614, 0.3383, 0.6319], ["Sc", 0.1652, 0.8653, 0.7149], ["O", 0.9393, 0.4584, 0.849], ["O", 0.2877, 0.629, 0.8638], ["O", 0.1634, 0.3306, 0.9634], ["O", 0.8416, 0.8766, 0.7382], ["O", 0.1562, 0.3422, 0.6344], ["O", 0.3231, 0.5219, 0.6829], ["O", 0.8442, 0.1455, 0.8446], ["Sc", 0.6229, 0.6043, 0.8129], ["O", 0.6622, 0.7063, 0.6882], ["Sc", 0.3278, 0.827, 0.9382], ["O", 0.9943, 0.5114, 0.6331], ["Sc", 0.8734, 0.7582, 0.7671], ["O", 0.4974, 0.9995, 0.631], ["O", 0.5553, 0.2267, 0.856], ["Sc", 0.4527, 0.266, 0.8259], ["O", 0.9719, 0.3395, 0.6843], ["O", 0.9919, 0.011, 0.6338], ["O", 0.1863, 0.6165, 0.8056], ["O", 0.7376, 0.2316, 0.7994], ["Sc", 0.4983, 0.6608, 0.9391], ["Sc", 0.4959, 0.6848, 0.6593], ["O", 0.4897, 0.8252, 0.6894], ["Sc", 0.2348, 0.0171, 0.7872], ["O", 0.6783, 0.5572, 0.7614], ["Sc", 0.1567, 0.7081, 0.7704], ["O", 0.3034, 0.8295, 0.7365], ["O", 0.8865, 0.9502, 0.8691], ["O", 0.7202, 0.4898, 0.8187], ["O", 0.6527, 0.1681, 0.6891], ["O", 0.4164, 0.4966, 0.9079], ["O", 0.1256, 0.7537, 0.8505], ["Sc", 0.9816, 0.1789, 0.6613], ["O", 0.346, 0.1771, 0.9616], ["Sc", 0.2049, 0.344, 0.9214], ["Sc", 0.8845, 0.3414, 0.9331], ["O", 0.3405, 0.6698, 0.9636], ["O", 0.6671, 0.8349, 0.9635], ["O", 0.3213, 0.0157, 0.6864]]}, "structure_after_r2scan": {"lattice_angstrom": [[9.228, 5.328, 0.0], [-9.228, 5.328, 0.0], [0.0, 0.0, 45.892]], "sites_fractional": [["Si", 0.9974, 0.5005, 0.5968], ["Si", 0.165, 0.8336, 0.5971], ["Si", 0.9988, 0.001, 0.5971], ["Si", 0.1647, 0.3337, 0.5976], ["Si", 0.3326, 0.6668, 0.5973], ["Si", 0.334, 0.1696, 0.5977], ["Si", 0.4972, 0.4978, 0.5982], ["Si", 0.6661, 0.8332, 0.5974], ["Si", 0.4996, 0.0006, 0.597], ["Si", 0.6649, 0.3332, 0.5975], ["Si", 0.8328, 0.6688, 0.5973], ["Si", 0.8312, 0.1682, 0.5979], ["C", 0.1659, 0.667, 0.5839], ["C", 0.332, 0.0013, 0.584], ["C", 0.1657, 0.1677, 0.5841], ["C", 0.3317, 0.4993, 0.5839], ["C", 0.4995, 0.8328, 0.5838], ["C", 0.4991, 0.3341, 0.5838], ["C", 0.6645, 0.6655, 0.5842], ["C", 0.8322, 0.001, 0.5842], ["C", 0.6661, 0.1673, 0.5834], ["C", 0.8322, 0.5017, 0.5838], ["C", 0.9991, 0.835, 0.5834], ["C", 0.9988, 0.3342, 0.5839], ["Si", 0.1666, 0.6666, 0.5425], ["Si", 0.333, 0.0004, 0.5426], ["Si", 0.1665, 0.1668, 0.5426], ["Si", 0.333, 0.4996, 0.5426], ["Si", 0.5, 0.8329, 0.5425], ["Si", 0.4997, 0.3334, 0.5426], ["Si", 0.666, 0.666, 0.5427], ["Si", 0.8329, 0.0001, 0.5426], ["Si", 0.6668, 0.1667, 0.5425], ["Si", 0.8331, 0.5003, 0.5425], ["Si", 0.9998, 0.8337, 0.5424], ["Si", 0.9998, 0.3334, 0.5425], ["C", 0.1667, 0.5, 0.5287], ["C", 0.3333, 0.8333, 0.5287], ["C", 0.1667, 1.0, 0.5287], ["C", 0.3333, 0.3333, 0.5287], ["C", 0.5, 0.6667, 0.5287], ["C", 0.5, 0.1667, 0.5287], ["C", 0.6667, 0.5, 0.5287], ["C", 0.8333, 0.8333, 0.5287], ["C", 0.6667, 1.0, 0.5287], ["C", 0.8333, 0.3333, 0.5287], ["C", 0.0, 0.6667, 0.5287], ["C", 0.0, 0.1667, 0.5287], ["Si", 0.1667, 0.5, 0.4874], ["Si", 0.3333, 0.8333, 0.4874], ["Si", 0.1667, 1.0, 0.4874], ["Si", 0.3333, 0.3333, 0.4874], ["Si", 0.5, 0.6667, 0.4874], ["Si", 0.5, 0.1667, 0.4874], ["Si", 0.6667, 0.5, 0.4874], ["Si", 0.8333, 0.8333, 0.4874], ["Si", 0.6667, 1.0, 0.4874], ["Si", 0.8333, 0.3333, 0.4874], ["Si", 0.0, 0.6667, 0.4874], ["Si", 0.0, 0.1667, 0.4874], ["C", 0.1667, 0.6667, 0.4737], ["C", 0.3333, 0.0, 0.4737], ["C", 0.1667, 0.1667, 0.4737], ["C", 0.3333, 0.5, 0.4737], ["C", 0.5, 0.8333, 0.4737], ["C", 0.5, 0.3333, 0.4737], ["C", 0.6667, 0.6667, 0.4737], ["C", 0.8333, 0.0, 0.4737], ["C", 0.6667, 0.1667, 0.4737], ["C", 0.8333, 0.5, 0.4737], ["C", 0.0, 0.8333, 0.4737], ["C", 0.0, 0.3333, 0.4737], ["Si", 0.1667, 0.6667, 0.4325], ["Si", 0.3333, 0.0, 0.4325], ["Si", 0.1667, 0.1667, 0.4325], ["Si", 0.3333, 0.5, 0.4325], ["Si", 0.5, 0.8333, 0.4325], ["Si", 0.5, 0.3333, 0.4325], ["Si", 0.6667, 0.6667, 0.4325], ["Si", 0.8333, 0.0, 0.4325], ["Si", 0.6667, 0.1667, 0.4325], ["Si", 0.8333, 0.5, 0.4325], ["Si", 0.0, 0.8333, 0.4325], ["Si", 0.0, 0.3333, 0.4325], ["C", 1.0, 0.5, 0.419], ["C", 0.1667, 0.8333, 0.419], ["C", 0.0, 0.0, 0.419], ["C", 0.1667, 0.3333, 0.419], ["C", 0.3333, 0.6667, 0.419], ["C", 0.3333, 0.1667, 0.419], ["C", 0.5, 0.5, 0.419], ["C", 0.6667, 0.8333, 0.419], ["C", 0.5, 1.0, 0.419], ["C", 0.6667, 0.3333, 0.419], ["C", 0.8333, 0.6667, 0.419], ["C", 0.8333, 0.1667, 0.419], ["Si", 1.0, 0.5, 0.3777], ["Si", 0.1667, 0.8333, 0.3777], ["Si", 0.0, 0.0, 0.3777], ["Si", 0.1667, 0.3333, 0.3777], ["Si", 0.3333, 0.6667, 0.3777], ["Si", 0.3333, 0.1667, 0.3777], ["Si", 0.5, 0.5, 0.3777], ["Si", 0.6667, 0.8333, 0.3777], ["Si", 0.5, 1.0, 0.3777], ["Si", 0.6667, 0.3333, 0.3777], ["Si", 0.8333, 0.6667, 0.3777], ["Si", 0.8333, 0.1667, 0.3777], ["C", 0.1667, 0.6667, 0.3639], ["C", 0.3333, 0.0, 0.3639], ["C", 0.1667, 0.1667, 0.3639], ["C", 0.3333, 0.5, 0.3639], ["C", 0.5, 0.8333, 0.3639], ["C", 0.5, 0.3333, 0.3639], ["C", 0.6667, 0.6667, 0.3639], ["C", 0.8333, 0.0, 0.3639], ["C", 0.6667, 0.1667, 0.3639], ["C", 0.8333, 0.5, 0.3639], ["C", 0.0, 0.8333, 0.3639], ["C", 0.0, 0.3333, 0.3639], ["H", 0.1667, 0.6667, 0.3406], ["H", 0.3333, 0.0, 0.3406], ["H", 0.1667, 0.1667, 0.3406], ["H", 0.3333, 0.5, 0.3406], ["H", 0.5, 0.8333, 0.3406], ["H", 0.5, 0.3333, 0.3406], ["H", 0.6667, 0.6667, 0.3406], ["H", 0.8333, 0.0, 0.3406], ["H", 0.6667, 0.1667, 0.3406], ["H", 0.8333, 0.5, 0.3406], ["H", 0.0, 0.8333, 0.3406], ["H", 0.0, 0.3333, 0.3406], ["Si", 0.0015, 0.4986, 0.001], ["Si", 0.1711, 0.8326, 0.9994], ["Si", 0.0016, 0.9993, 0.0071], ["Si", 0.1612, 0.3309, 0.9982], ["Si", 0.3343, 0.664, 0.9998], ["Si", 0.337, 0.1735, 0.9955], ["Si", 0.5025, 0.4986, 0.9996], ["Si", 0.667, 0.8289, 0.9995], ["Si", 0.5025, 0.0008, 0.9991], ["Si", 0.6701, 0.3299, 0.9995], ["Si", 0.8325, 0.661, 0.9978], ["Si", 0.833, 0.1674, 0.001], ["C", 0.1694, 0.6666, 0.0139], ["C", 0.3351, 0.0035, 0.0114], ["C", 0.1686, 0.1677, 0.0125], ["C", 0.332, 0.4962, 0.0126], ["C", 0.5014, 0.8323, 0.0131], ["C", 0.5018, 0.3324, 0.0128], ["C", 0.6694, 0.6657, 0.0131], ["C", 0.833, 0.9977, 0.0136], ["C", 0.6663, 0.1631, 0.0144], ["C", 0.835, 0.4996, 0.0138], ["C", 0.0009, 0.8307, 0.0124], ["C", 0.9996, 0.3319, 0.0142], ["Si", 0.1678, 0.6668, 0.0548], ["Si", 0.3345, 0.0016, 0.0537], ["Si", 0.1681, 0.1676, 0.0549], ["Si", 0.3326, 0.4992, 0.0542], ["Si", 0.5, 0.8328, 0.0544], ["Si", 0.5003, 0.3326, 0.054], ["Si", 0.667, 0.6658, 0.0544], ["Si", 0.8324, 0.9994, 0.0555], ["Si", 0.6662, 0.1662, 0.0549], ["Si", 0.833, 0.4998, 0.0545], ["Si", 0.9999, 0.832, 0.0551], ["Si", 0.9999, 0.3335, 0.0549], ["C", 0.1667, 0.5, 0.0685], ["C", 0.3333, 0.8333, 0.0685], ["C", 0.1667, 1.0, 0.0685], ["C", 0.3333, 0.3333, 0.0685], ["C", 0.5, 0.6667, 0.0685], ["C", 0.5, 0.1667, 0.0685], ["C", 0.6667, 0.5, 0.0685], ["C", 0.8333, 0.8333, 0.0685], ["C", 0.6667, 1.0, 0.0685], ["C", 0.8333, 0.3333, 0.0685], ["C", 0.0, 0.6667, 0.0685], ["C", 0.0, 0.1667, 0.0685], ["Si", 0.1667, 0.5, 0.1097], ["Si", 0.3333, 0.8333, 0.1097], ["Si", 0.1667, 1.0, 0.1097], ["Si", 0.3333, 0.3333, 0.1097], ["Si", 0.5, 0.6667, 0.1097], ["Si", 0.5, 0.1667, 0.1097], ["Si", 0.6667, 0.5, 0.1097], ["Si", 0.8333, 0.8333, 0.1097], ["Si", 0.6667, 1.0, 0.1097], ["Si", 0.8333, 0.3333, 0.1097], ["Si", 0.0, 0.6667, 0.1097], ["Si", 0.0, 0.1667, 0.1097], ["C", 0.1667, 0.6667, 0.1235], ["C", 0.3333, 0.0, 0.1235], ["C", 0.1667, 0.1667, 0.1235], ["C", 0.3333, 0.5, 0.1235], ["C", 0.5, 0.8333, 0.1235], ["C", 0.5, 0.3333, 0.1235], ["C", 0.6667, 0.6667, 0.1235], ["C", 0.8333, 0.0, 0.1235], ["C", 0.6667, 0.1667, 0.1235], ["C", 0.8333, 0.5, 0.1235], ["C", 0.0, 0.8333, 0.1235], ["C", 0.0, 0.3333, 0.1235], ["Si", 0.1667, 0.6667, 0.1646], ["Si", 0.3333, 0.0, 0.1646], ["Si", 0.1667, 0.1667, 0.1646], ["Si", 0.3333, 0.5, 0.1646], ["Si", 0.5, 0.8333, 0.1646], ["Si", 0.5, 0.3333, 0.1646], ["Si", 0.6667, 0.6667, 0.1646], ["Si", 0.8333, 0.0, 0.1646], ["Si", 0.6667, 0.1667, 0.1646], ["Si", 0.8333, 0.5, 0.1646], ["Si", 0.0, 0.8333, 0.1646], ["Si", 0.0, 0.3333, 0.1646], ["C", 1.0, 0.5, 0.1782], ["C", 0.1667, 0.8333, 0.1782], ["C", 0.0, 0.0, 0.1782], ["C", 0.1667, 0.3333, 0.1782], ["C", 0.3333, 0.6667, 0.1782], ["C", 0.3333, 0.1667, 0.1782], ["C", 0.5, 0.5, 0.1782], ["C", 0.6667, 0.8333, 0.1782], ["C", 0.5, 1.0, 0.1782], ["C", 0.6667, 0.3333, 0.1782], ["C", 0.8333, 0.6667, 0.1782], ["C", 0.8333, 0.1667, 0.1782], ["Si", 1.0, 0.5, 0.2195], ["Si", 0.1667, 0.8333, 0.2195], ["Si", 0.0, 0.0, 0.2195], ["Si", 0.1667, 0.3333, 0.2195], ["Si", 0.3333, 0.6667, 0.2195], ["Si", 0.3333, 0.1667, 0.2195], ["Si", 0.5, 0.5, 0.2195], ["Si", 0.6667, 0.8333, 0.2195], ["Si", 0.5, 1.0, 0.2195], ["Si", 0.6667, 0.3333, 0.2195], ["Si", 0.8333, 0.6667, 0.2195], ["Si", 0.8333, 0.1667, 0.2195], ["C", 0.1667, 0.6667, 0.2332], ["C", 0.3333, 0.0, 0.2332], ["C", 0.1667, 0.1667, 0.2332], ["C", 0.3333, 0.5, 0.2332], ["C", 0.5, 0.8333, 0.2332], ["C", 0.5, 0.3333, 0.2332], ["C", 0.6667, 0.6667, 0.2332], ["C", 0.8333, 0.0, 0.2332], ["C", 0.6667, 0.1667, 0.2332], ["C", 0.8333, 0.5, 0.2332], ["C", 0.0, 0.8333, 0.2332], ["C", 0.0, 0.3333, 0.2332], ["H", 0.1667, 0.6667, 0.2565], ["H", 0.3333, 0.0, 0.2565], ["H", 0.1667, 0.1667, 0.2565], ["H", 0.3333, 0.5, 0.2565], ["H", 0.5, 0.8333, 0.2565], ["H", 0.5, 0.3333, 0.2565], ["H", 0.6667, 0.6667, 0.2565], ["H", 0.8333, 0.0, 0.2565], ["H", 0.6667, 0.1667, 0.2565], ["H", 0.8333, 0.5, 0.2565], ["H", 0.0, 0.8333, 0.2565], ["H", 0.0, 0.3333, 0.2565], ["Sc", 0.4341, 0.5122, 0.865], ["O", 0.8431, 0.6837, 0.6333], ["O", 0.1908, 0.9983, 0.7432], ["O", 0.154, 0.83, 0.6328], ["O", 0.3578, 0.8735, 0.7935], ["Sc", 0.6339, 0.5404, 0.7184], ["Sc", 0.7681, 0.8726, 0.838], ["O", 0.0118, 0.4982, 0.9655], ["O", 0.0118, 0.6725, 0.7382], ["O", 0.8538, 0.0052, 0.6905], ["O", 0.8042, 0.3195, 0.7389], ["O", 0.5208, 0.6349, 0.735], ["Sc", 0.8178, 0.1556, 0.7218], ["O", 0.508, 0.829, 0.918], ["O", 0.2741, 0.0724, 0.8256], ["Sr", 0.156, 0.9317, 0.8699], ["Sc", 0.9823, 0.6571, 0.6604], ["O", 0.9902, 0.1627, 0.7418], ["O", 0.4887, 0.3597, 0.7004], ["O", 0.0706, 0.7796, 0.793], ["O", 0.1726, 0.7331, 0.9096], ["O", 0.4856, 0.4937, 0.6342], ["Sr", 0.6167, 0.3978, 0.9271], ["Sr", 0.4789, 0.1611, 0.7274], ["O", 0.6206, 0.6635, 0.8498], ["Sc", 0.1627, 0.5051, 0.6595], ["O", 0.8016, 0.7656, 0.8042], ["O", 0.1633, 0.1583, 0.6827], ["O", 0.8318, 0.1258, 0.9105], ["O", 0.332, 0.6586, 0.6333], ["O", 0.1409, 0.6434, 0.6869], ["Sc", 0.1141, 0.5487, 0.8802], ["Sc", 0.7475, 0.3607, 0.7791], ["Sc", 0.4959, 0.9706, 0.6726], ["O", 0.6583, 0.9904, 0.7455], ["Sc", 0.5848, 0.0039, 0.7876], ["O", 0.8382, 0.4965, 0.686], ["Sc", 0.9765, 0.49, 0.7183], ["O", 0.1166, 0.3714, 0.9057], ["O", 0.8399, 0.1773, 0.6338], ["Sc", 0.6795, 0.9997, 0.9388], ["O", 0.9144, 0.4712, 0.9124], ["Sc", 0.6692, 0.8336, 0.7215], ["O", 0.1714, 0.1429, 0.899], ["O", 0.5133, 0.1752, 0.7827], ["Sc", 0.337, 0.6286, 0.7197], ["O", 0.8441, 0.6583, 0.9622], ["O", 0.5844, 0.8805, 0.8203], ["Sc", 0.7842, 0.3115, 0.6621], ["Sc", 0.835, 0.8364, 0.6614], ["Sc", 0.3503, 0.7378, 0.8284], ["O", 0.5045, 0.9931, 0.963], ["Sc", 0.7835, 0.2263, 0.8436], ["O", 0.0183, 0.8442, 0.6832], ["Sc", 0.3583, 0.3351, 0.6669], ["O", 0.4459, 0.3991, 0.8305], ["O", 0.1509, 0.503, 0.7412], ["O", 0.6793, 0.3174, 0.9652], ["O", 0.3289, 0.1764, 0.6337], ["Sc", 0.9661, 0.5849, 0.8246], ["O", 0.9643, 0.4967, 0.7868], ["Sc", 0.1903, 0.0029, 0.6586], ["Sc", 0.0314, 0.0289, 0.7218], ["Sc", 0.9734, 0.1063, 0.8836], ["O", 0.8308, 0.1582, 0.9658], ["Sc", 0.9991, 0.6416, 0.9389], ["O", 0.6698, 0.8257, 0.6336], ["Sr", 0.0552, 0.3275, 0.7849], ["O", 0.1697, 0.8179, 0.9639], ["O", 0.5089, 0.5093, 0.9642], ["O", 0.667, 0.3331, 0.6325], ["Sc", 0.1775, 0.8308, 0.7154], ["O", 0.9571, 0.4258, 0.8501], ["O", 0.3119, 0.5973, 0.8628], ["O", 0.1401, 0.3185, 0.9629], ["O", 0.8521, 0.8386, 0.7372], ["O", 0.1584, 0.3328, 0.6342], ["O", 0.3267, 0.5037, 0.6819], ["O", 0.8779, 0.105, 0.8459], ["Sc", 0.6316, 0.5662, 0.8119], ["O", 0.676, 0.6901, 0.6859], ["Sc", 0.3362, 0.8257, 0.938], ["O", 0.9963, 0.5025, 0.6334], ["Sc", 0.8914, 0.7268, 0.7669], ["O", 0.4992, 0.9971, 0.6318], ["O", 0.5847, 0.1801, 0.8543], ["Sc", 0.4812, 0.2292, 0.8261], ["O", 0.9771, 0.328, 0.6845], ["O", 0.9983, 0.0039, 0.6338], ["O", 0.2525, 0.5841, 0.8001], ["O", 0.7685, 0.1989, 0.7996], ["Sc", 0.4983, 0.6548, 0.9381], ["Sc", 0.5043, 0.6679, 0.6588], ["O", 0.4992, 0.8013, 0.6906], ["Sc", 0.2483, 0.9763, 0.7883], ["O", 0.703, 0.5251, 0.7606], ["Sc", 0.1759, 0.67, 0.7714], ["O", 0.3143, 0.7929, 0.7368], ["O", 0.9153, 0.9065, 0.8709], ["O", 0.7319, 0.4549, 0.8187], ["O", 0.6588, 0.1467, 0.69], ["O", 0.4427, 0.4794, 0.909], ["O", 0.1491, 0.712, 0.8481], ["Sc", 0.9925, 0.1705, 0.6614], ["O", 0.3301, 0.197, 0.9605], ["Sc", 0.2505, 0.2963, 0.9279], ["Sc", 0.9585, 0.3265, 0.9343], ["O", 0.3428, 0.6674, 0.9633], ["O", 0.6688, 0.8301, 0.9634], ["O", 0.3294, 0.9907, 0.6872]]}, "definitions": "The barrier for holes is the channel's valence edge less the insulator's, and that for electrons is the insulator's conduction edge less the channel's. By our own rule, the glass's valence edge passes over one filled level for every 20 anions, which in oxides usually puts it 0.2 to 0.7 eV under the highest, and with nitrogen can put it further. Its conduction edge passes over up to as many empty levels that are spread over fewer than ten atoms.", "run_times": ["r²SCAN and HSE06 on the channel's crystal (8 atoms): 8 s on 16 vCPUs (Intel Xeon).", "melt, quench and vibrations of the glass with PET-MAD, 6 runs (103 atoms): 1,212 to 1,484 s each on 4 vCPUs (Intel Xeon).", "r²SCAN relaxation of the glass in the DFT code, 6 runs (103 atoms): 167 to 566 s each on 16 vCPUs (AMD EPYC, Intel Xeon).", "levels of the glass in the DFT code, once with HSE06 and twice with dielectric-dependent PBE0, 6 runs (103 atoms): 235 to 528 s each on 16 vCPUs (AMD EPYC, Intel Xeon).", "melt and quench of the insulator on the channel with PET-MAD, 10 runs (278 atoms): 946 to 2,512 s each on 16 vCPUs (AMD EPYC, Intel Xeon).", "r²SCAN relaxation of the stack in the DFT code, 10 runs (374 atoms): 227 to 465 s each on 16 vCPUs (AMD EPYC, Intel Xeon)."]}